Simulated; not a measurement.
{"formula": "Pb5(PO4)3I", "space_group": "P6_3/m", "property": "relaxed structure and formation energy", "method": {"name": "r²SCAN", "program": "dft", "known_error": "On oxides and halides in our tests, it missed measured formation enthalpies by 0.07 eV per atom and volumes by 1% on average. Its competing phases and elements may have used any of our builds. Put on one zero, their energies agreed within 0.13 meV per atom in nine of ten, but about one magnetic run in fifty ended in another state."}, "notes": ["A learned potential took the relaxation's first steps, and DFT finished it. No distortion of lower symmetry was looked for, except any that an order of spins or orbitals brings, so the crystal may be unstable against one.", "The values with spin–orbit coupling rest on a further run, with no atom moved. All the others leave it out. In our tests on four compounds of Pb, formation energies lay 0.12 eV per atom below measured enthalpies on average without the coupling, and 0.03 below with it.", "The hull is built from a list of measured and predicted phases of these elements, in the same method. Most of those were relaxed by a learned potential and then loosely by DFT, which in a few left the potential's cell as it was.", "Without spin–orbit coupling, which lowers free atoms of Tl, Pb, Bi and Po, the cohesive energy is too high.", "A label such as Pb1 counts that element's sites, in the structure's order.", "Our list of phases has no other structure of this formula, so none was compared.", "The gap in r²SCAN is typically 20 to 30% too narrow, by our tests.", "With spin–orbit coupling a gap in r²SCAN is usually too narrow, so it needn't be nearer the real one than the gap without."], "caution": "Some of these results are doubtful; see the notes after them.", "structure": {"cell": {"a": 10.301, "c": 7.357}, "sites": [["Pb", "4f", "1/3", "2/3", 0.0069], ["Pb", "6h", 0.2766, 0.0157, 0.25], ["P", "6h", 0.4186, 0.3746, 0.25], ["O", "6h", 0.1236, 0.6345, 0.25], ["O", "6h", 0.5411, 0.1367, 0.25], ["O", "12i", 0.0967, 0.3692, 0.5801], ["I", "2b", 0, 0, 0]], "relaxed_in": "r²SCAN", "before_relaxation": {"source": "a calculated one from the Materials Project", "space_group": "P6_3/m", "cell": {"a": 10.389, "c": 7.478}, "sites": [["Pb", "4f", "1/3", "2/3", 0.0046], ["Pb", "6h", 0.2749, 0.0179, 0.25], ["P", "6h", 0.4144, 0.3747, 0.25], ["O", "6h", 0.1294, 0.6427, 0.25], ["O", "6h", 0.5389, 0.1306, 0.25], ["O", "12i", 0.0935, 0.3661, 0.5813], ["I", "2b", 0, 0, 0]]}}, "values": {"formation_energy_eV_per_atom": -1.962, "energy_above_hull_meV_per_atom": 19, "cohesive_energy_eV_per_atom": 4.8, "band_gap_eV": 2.65, "gap_is_direct": true, "least_direct_gap_eV": 2.65, "density_g_per_cm3": 7.11, "volume_Å3_per_atom": 16.1, "magnetic_order": "none", "formation_energy_with_spin_orbit_eV_per_atom": -1.878, "band_gap_with_spin_orbit_eV": 2.16, "least_direct_gap_with_spin_orbit_eV": 2.16, "dimensions_of_bonding": 3, "is_polar": false, "nearest_neighbours_Å": {"P–O": 1.53, "Pb–O": 2.36, "Pb–I": 3.33}, "neighbours": {"Pb1": "9 O (3 at 2.59, 3 at 2.69 and 3 at 2.88 Å)", "Pb2": "5 O (1 at 2.36, 2 at 2.64 and 2 at 2.68 Å) and 2 I at 3.33 Å [2 more O at 3.37 to 3.42 Å]", "P": "4 O (1 at 1.53, 2 at 1.55 and 1 at 1.58 Å)", "O1": "1 P at 1.53 Å and 2 Pb at 2.69 Å", "O2 and O3": "1 P at 1.55 to 1.58 Å and 3 Pb at 2.36 to 2.88 Å", "I": "6 Pb at 3.33 Å"}, "shortest_distances_of_other_pairs_Å": {"Pb–P": 3.22, "Pb–Pb": 3.58}, "lowest_mixture_of_other_formulas": [{"formula": "Pb3(PO4)2", "space_group": "C2/c", "share_of_atoms": 0.619, "formation_energy_eV_per_atom": -2.068, "structure_is_from": "the Materials Project"}, {"formula": "Pb2(PO4)I", "space_group": "P2_1/c", "share_of_atoms": 0.381, "formation_energy_eV_per_atom": -1.84, "structure_is_from": "the Materials Project"}], "energy_above_that_mixture_meV_per_atom": 19}, "measured": ["Measured: volume 15.16 Å³/atom (diffraction)."], "notes_on_the_results": {"notes": ["Through its 9 O, Pb1 shares faces with 2 Pb, edges with 3 Pb and 3 P, and corners with 3 Pb and 3 P. Through its 5 O and 2 I, Pb2 shares edges with 8 Pb and 1 P, and corners with 4 Pb and 3 P. Through its 4 O, P shares edges with 3 Pb, and corners with 5 Pb.", "The formation energy is relative to fcc Pb, black P (measured enthalpies usually start from red P or else from white P, which lies higher), O₂ molecules and solid I₂.", "The relaxed crystal is itself among the listed phases, one from the Materials Project, and the Materials Project or the COD lists a sample in its space group.", "No moments survive from a start with parallel spins.", "The band gap is direct, at Γ.", "Its band edges weren't searched for again with spin–orbit coupling, so its gap with that may be too wide."]}, "run_times": {"relaxation_and_ground_state": ["The learned potential PET-MAD, first guess at the structure, which DFT may not use (42 atoms): 15 s on 4 vCPUs (AMD EPYC).", "r²SCAN single point (42 atoms, 3×3×3 k-mesh, spin-polarised): 12 s on 16 vCPUs (AMD EPYC).", "r²SCAN single point (42 atoms, 12 k-points): 17 s on 4 vCPUs (AMD EPYC).", "r²SCAN relaxation, 2 runs (42 atoms): 14 s (3×3×3 k-mesh, 6 steps) and 17 s (80 k-points, 2 steps) on 16 vCPUs (AMD EPYC).", "r²SCAN single point with band energies, 2 runs (42 atoms, 3×3×3 k-mesh): 7 s (bands at 3 k-points) and 13 s (bands at 28 k-points) on 16 vCPUs (AMD EPYC).", "r²SCAN+SOC single point with band energies (42 atoms, 12 k-points, bands at 9 k-points): 26 s on 16 vCPUs (AMD EPYC).", "Together these used 26 vCPU-minutes."]}}